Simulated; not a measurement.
{"formula": "Li2PaSnCl8", "space_group": "P-1", "property": "magnetic ground state among collinear orders", "method": {"name": "r²SCAN+rVV10", "program": "dft", "known_error": "On compounds of Ce, Yb and the actinides in our tests, it told rightly whether a magnet has a net moment or is an antiferromagnet in 29 of 41, and gave moments to 30 of 43 that have no magnetic order. Its competing phases and elements may have used any of our builds. Put on one zero, their energies agreed within 0.13 meV per atom in nine of ten, but about one magnetic run in fifty ended in another state."}, "notes": ["The moments are spins alone, and a site's is that within a sphere whose radius is about 0.4 of its atom's shortest bond.", "The values with spin–orbit coupling rest on a further run, with no atom moved and the spins started along c. All the others leave it out.", "Few compounds of Pa have been made, so a missing competing phase is likelier than usual.", "A partly filled 5f shell has several states in r²SCAN, and a calculation can end in one that is up to 0.1 eV per atom above the lowest, with another gap and another ranking of the magnetic orders.", "The moments on protactinium are the spins alone, without the orbital moment, which opposes the spin and is usually as large or larger. The real moments on protactinium, and their order, may be quite different, or they may vanish.", "r²SCAN puts the filled 5f levels of protactinium too high and the empty ones too low, so the real gap may be much wider than r²SCAN's, as it was by 1.5 to 2 eV in our tests of three dioxides.", "With spin–orbit coupling a gap in r²SCAN+rVV10 is usually too narrow, so it needn't be nearer the real one than the gap without."], "caution": "Some of these results are doubtful; see the notes after them.", "values": {"magnetic_order": "ferromagnetic", "kind_of_order_is_decided_in_this_method": false, "net_moment_μB_per_formula_unit": 1.0, "magnetisation_T": 0.036, "site_moments_μB": {"Pa": 0.92}, "with_spin_orbit": {"sizes_of_spin_moments_μB": {"Pa": 0.85}, "net_spin_moment_μB_per_formula_unit": 0.94}, "without_it_on_the_same_k_points": {"sizes_of_spin_moments_μB": {"Pa": 0.92}, "net_spin_moment_μB_per_formula_unit": 1.0}, "list_of_orders": [{"order": "spins opposed in none of the Pa–Pa pairs at 6.33 Å, none at 6.51 Å and all at 8.47 Å", "energy_meV_per_magnetic_atom": 0.0}, {"order": "parallel spins", "energy_meV_per_magnetic_atom": 0}, {"order": "spins opposed in none of the Pa–Pa pairs at 6.33 Å, all at 6.51 Å and all at 8.47 Å", "energy_meV_per_magnetic_atom": 0.0}, {"order": "spins opposed in none of the Pa–Pa pairs at 6.33 Å, all at 6.51 Å and none at 8.47 Å", "energy_meV_per_magnetic_atom": 0.0}, {"order": "spins opposed in all of the Pa–Pa pairs at 6.33 Å, none at 6.51 Å and all at 8.47 Å", "energy_meV_per_magnetic_atom": 0.1}]}, "structure": {"cell": {"a": 6.326, "b": 6.507, "c": 8.474, "alpha": 72.08, "beta": 90.1, "gamma": 78.72}, "sites": [["Li", "2i", 0.4561, 0.3586, 0.6737], ["Pa", "1a", 0, 0, 0], ["Sn", "1b", 0, 0, 0.5], ["Cl", "2i", 0.1142, 0.2347, 0.1786], ["Cl", "2i", 0.1017, 0.2594, 0.7047], ["Cl", "2i", 0.3873, 0.7487, 0.053], ["Cl", "2i", 0.4107, 0.7393, 0.5557]], "relaxed_in": "r²SCAN+rVV10", "starting_structure": "a calculated one from the Alexandria database"}, "ground_state": {"method": "r²SCAN+rVV10", "program": "dft", "energy_above_hull_meV_per_atom": 58}, "notes_on_the_results": {"notes": ["By their coarse meshes of k-points, the list's energies can be several meV off.", "The lowest orders that were compared lie within 1 meV per magnetic atom of each other, so in this method the crystal would order only below about 10 K, if at all, unless other pairs of spins couple more strongly.", "The magnetic order is undecided, since the lowest states are too close to rank with confidence. One of them has opposed spins and no net moment, and the values are for another.", "This is the lowest state found from nine collinear starts. The list's distances and energies, per Pa, are from rougher runs with fewer k-points, on the structure relaxed from parallel spins. With the full k-points, and relaxed only where that promised a gain, the best other state lies within 0.1 meV per Pa of it. The list leaves out further states, from +0.1 up."]}}